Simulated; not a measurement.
{"formula": "Cs3TiBr6", "space_group": "C2/c", "property": "relaxed structure and formation energy", "method": {"name": "r²SCAN+U+rVV10 (U = 1.4 eV on Ti)", "program": "dft", "known_error": "On oxides and halides with a U in our tests, it missed measured formation enthalpies by 0.03 eV per atom and volumes by 2% on average. Its competing phases and elements may have used any of our builds. Put on one zero, their energies agreed within 0.13 meV per atom in nine of ten, but about one magnetic run in fifty ended in another state."}, "notes": ["A learned potential took the relaxation's first steps, and DFT finished it. No distortion of lower symmetry was looked for, except any that an order of spins or orbitals brings, so the crystal may be unstable against one.", "The hull is built from a list of measured and predicted phases of these elements, in the same method. Most of those were relaxed by a learned potential and then loosely by DFT, which in a few left the potential's cell as it was.", "The energies of the metals with a U, and of O₂, F₂ and Cl₂, each have a shift that is fitted to measured formation enthalpies.", "A label such as Cs1 counts that element's sites, in the structure's order.", "The crystal's structure is within 0.1 Å of space group R-3c.", "The formation energy is relative to bcc Cs, Ti's fitted energy and solid Br₂.", "Our list of phases has no other structure of this formula, so none was compared.", "In our tests on five chlorides and bromides, the gap in r²SCAN with a U was up to 1.5 eV too narrow.", "r²SCAN+U+rVV10 can choose the wrong magnetic order, or give one to a crystal that really has none.", "A U can give moments to a compound with one d electron that really has none, as it does the metal SrVO₃, and VO₂, whose ions really pair.", "With a U, an order of the d orbitals can distort a crystal far more than it really does."], "caution": "Some of these results are doubtful; see the notes after them.", "values": {"formation_energy_eV_per_atom": -1.832, "energy_above_hull_meV_per_atom": 31, "band_gap_eV": 1.78, "gap_is_direct": true, "least_direct_gap_eV": 1.78, "density_g_per_cm3": 3.79, "volume_Å3_per_atom": 40.61, "magnetic_order": "ferromagnetic", "kind_of_order_is_decided_in_this_method": false, "net_moment_μB_per_formula_unit": 1.0, "dimensions_of_bonding": 3, "is_polar": false, "nearest_neighbours_Å": {"Ti–Br": 2.61, "Cs–Br": 3.57}, "neighbours": {"Cs1": "8 Br at 3.57 to 3.71 Å", "Cs2": "8 Br at 3.59 to 3.72 Å", "Ti": "6 Br (4 at 2.61 and 2 at 2.63 Å) [TiBr₆ octahedron]", "Br1": "1 Ti at 2.61 Å and 4 Cs at 3.59 to 3.71 Å", "Br2": "1 Ti at 2.61 Å and 4 Cs at 3.59 to 3.72 Å", "Br3": "1 Ti at 2.63 Å and 4 Cs at 3.57 to 3.70 Å"}, "lowest_mixture_of_other_formulas": [{"formula": "Cs3Ti2Br9", "space_group": "Cmc2_1", "share_of_atoms": 0.7, "formation_energy_eV_per_atom": -1.778, "structure_is_by_analogy": true}, {"formula": "CsBr", "space_group": "Pm-3m", "share_of_atoms": 0.3, "formation_energy_eV_per_atom": -2.06, "structure_is_from": "the Materials Project"}], "energy_above_that_mixture_meV_per_atom": 31}, "measured": ["Measured on Cs3TiBr6 (phase not stated): formation enthalpy -463.1 kcal/mol."], "structure": {"cell": {"a": 13.192, "b": 13.16, "c": 9.356, "beta": 90.21}, "sites": [["Cs", "4e", 0, 0.1085, 0.25], ["Cs", "8f", 0.1802, 0.4288, 0.3909], ["Ti", "4c", 0.25, 0.25, 0], ["Br", "8f", 0.079, 0.3412, 0.0564], ["Br", "8f", 0.1461, 0.0912, 0.9205], ["Br", "8f", 0.239, 0.3196, 0.7365]], "relaxed_in": "r²SCAN+U+rVV10 (U = 1.4 eV on Ti)", "before_relaxation": {"source": "a calculated one from the Alexandria database", "space_group": "R-3c", "cell": {"a": 13.386, "c": 17.02}, "sites": [["Cs", "18e", 0.3541, 0, 0.25], ["Ti", "6b", 0, 0, 0], ["Br", "36f", 0.0144, 0.1662, 0.4104]]}}, "notes_on_the_results": {"notes": ["The crystal's relaxation began in space group R-3c with 20 atoms in the primitive cell, and didn't keep that symmetry.", "The magnetic order is undecided, since the lowest states are too close to rank with confidence. The spins lie 8.1 Å or more apart and hardly couple, so they would be paramagnetic at all but the lowest temperatures.", "Occupations of the d shells' natural orbitals, out of 1 for each spin, with U = 1.4 eV on Ti: Ti, majority 0.99, 0.28, 0.25, 0.10 × 2 and minority 0.24, 0.23, 0.08 × 2, 0.06.", "The electrons with a U may settle in several states, and this is the lowest that a search found in this cell. The orbitals with a U have less symmetry than the starting structure, and the atoms were free to follow.", "The band gap is direct, at the zone-boundary point k = (1, 0, 0). Both edges of the gap belong to the majority spin. The conduction bands are as low at the zone-boundary point k = (0.5, 0.5, −0.5), to within 0.01 eV. Here k is in the reciprocal axes of the conventional cell."]}, "run_times": {"relaxation_and_ground_state": ["The learned potential PET-MAD, first guess at the structure, which DFT may not use (20 atoms): 15 s on 4 vCPUs (Intel Xeon).", "r²SCAN+U+rVV10 single point (20 atoms, 3×3×3 k-mesh, spin-polarised): 37 s on 16 vCPUs (Intel Xeon).", "r²SCAN+U+rVV10 search for the lowest filling of the orbitals, 3 runs (20 atoms, 4 k-points, spin-polarised, light settings): 53 s to 12 min each on 4 vCPUs, summing to 21 min.", "r²SCAN+U+rVV10 single point, 15 runs (spin-polarised): from 9 s (20 atoms, 12 k-points, light settings) to 42 s (40 atoms, 8 k-points, light settings) on 16 vCPUs, summing to 4.4 min.", "r²SCAN+U+rVV10 single point, 3 runs (20 atoms, light settings): from 24 s (12 k-points) to 41 s (8 k-points, spin-polarised) on 4 vCPUs (Intel Xeon), summing to 94 s.", "r²SCAN+U+rVV10 relaxation, 6 runs (spin-polarised): from 29 s (20 atoms, 18 k-points, 2 steps) to 1.9 min (40 atoms, 24 k-points, 2 steps) on 16 vCPUs, summing to 7.3 min.", "r²SCAN+U+rVV10 single point with band energies, 2 runs (20 atoms, 48 k-points, spin-polarised): 34 s (bands at 49 k-points) and 46 s (bands at 30 k-points) on 16 vCPUs.", "Together these used 5.2 vCPU-hours."]}}